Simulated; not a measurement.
{"material": "KNbO₃/SrTiO₃ on KNbO₃(001)", "family": "junctions of perovskite oxides", "design": {"substrate": "KNbO3", "face": "001", "first": "KNbO3", "second": "SrTiO3"}, "junction": "KNbO₃/SrTiO₃ on KNbO₃(001)", "structure": "perovskite", "substrate": "KNbO₃", "face": "(001)", "method": {"program": "dft", "version": "0.2.0 for most permittivities and relaxations of superlattices", "settings": "PAW at 520 eV. Each layer is relaxed in r²SCAN as a strained bulk crystal. Its band edges are those of a dielectric-dependent hybrid, which is PBE0 with its share of exact exchange set once to the inverse of the layer's electronic permittivity in r²SCAN. r²SCAN adds the shifts from a finer k-mesh and from spin–orbit coupling. The potentials at the atoms of an r²SCAN superlattice line up the two layers, whose middles are held while the interfaces relax, and the barriers are the mean of its two interfaces'."}, "check_against_measurements": {"summary": "The barrier for holes was compared with five measured junctions (Schafranek et al., 2011; Treske et al., 2015; Baniecki et al., 2017; Kim et al., 2019; Hoffmann et al., 2026), which are too few for a verdict. Two of the five are photoemission values that their authors think 0.3 and 0.4 eV too small, and two more junctions were left out since laboratories disagree. Its mean error was 0.58 eV in a value, more than the measured values' mean size of 0.34 eV, and 0.43 eV in a change between two junctions, which beats predicting no change (0.73 eV) only through one of the five. Two barriers calculated as 1.1 eV were measured as 0.16 and 0.30 eV, and one calculated as −0.54 eV as 0.15 eV. HSE06, which hadn't been chosen beforehand, did better on the same five, with 0.37 eV in a value and 0.16 eV in a change. The barrier for electrons did worse than predicting no change, with a mean error of 1.2 eV on six junctions, whose values were derived from valence offsets and gaps, or from tunnelling fits that their authors call underestimates (Kim et al., 2017 and 2019; Cho et al., 2021). Alloys and the gaps are unchecked.", "properties": {"barrier for holes": {"bar": "missed, with too few cases, an error in a change of 0.43 eV, against a bar of 0.35 and 0.73 for predicting no change, and an error in a value of 0.58 eV, against a bar of 0.17", "least_change_taken_as_resolved": "0.75 eV"}}, "failed": {"barrier for electrons": "an error in a change of 0.83 eV, against a bar of 0.13 and 0.27 for predicting no change"}}, "warnings": "An alloy is one small ordered cell, the interfaces are undoped, and the atoms don't vibrate. Whether a layer could be grown, or would relax its strain, separate or take another structure, is untested. Each bulk layer keeps a centre of inversion, so a ferroelectric is calculated unpolarised. The superlattice's free planes can polarise. In five junctions with a titanate, barring their moves in the plane changed the r²SCAN line-up by up to 0.05 eV. Relaxed in the DFT code's r²SCAN, eleven alloys' lattice constants lay from 0.1% below to 0.8% above the interpolated ones, so an alloy's strains can be out by that much. Two B cations in equal amounts are in rock-salt order, whose gap may be far from a random alloy's. The layers share an AO plane at one interface and a BO₂ plane at the other, and the barriers are the mean of the two. Those planes leave no charge even where the cations' valences differ, so any electron gas is left out.", "definitions": "The barrier for electrons is the second layer's conduction edge less the first's, and that for holes is the first's valence edge less the second's. Of the four methods, the last is the result, and the only one that the check against measurements speaks of. The substrate only sets the lattice in the plane. Strain is positive under tension, against a lattice that in an alloy is interpolated linearly between calculated ones.", "barriers_from_the_first_layer_into_the_second_eV": {"r²SCAN": {"electrons": 0.45, "holes": -0.179}, "HSE06": {"electrons": 0.662, "holes": -0.189}, "dielectric-dependent hybrid": {"electrons": 0.599, "holes": -0.174}, "that hybrid with spin–orbit coupling": {"electrons": 0.635, "holes": -0.169}}, "calculated_alignment": "staggered (type II)", "layers": [{"material": "KNbO₃", "is_an_ordered_model_of_an_alloy": false, "strains_along_the_cell_vectors_in_the_plane_percent": [0.0, 0.0], "principal_strains_in_the_plane_percent": [0.0, 0.0], "strain_along_the_growth_percent": 0.0, "mean_bonds_A": {"Nb–O": 1.998}, "mean_B_O_B_angles_degrees": {"in the plane": 180.0, "across the plane": 180.0}, "electronic_permittivity_r2scan": 5.73, "share_of_exact_exchange": 0.174, "orbitals_of_the_edges_r2scan": {"valence": {"O 2p": 1.0}, "conduction": {"Nb 4d": 1.0}}, "gap_eV": {"r²SCAN": 1.947, "HSE06": 2.828, "dielectric-dependent hybrid": 2.934, "that hybrid with spin–orbit coupling": 2.889}, "structure_before_relaxing_A": {"symbols": ["O", "O", "O", "O", "O", "O", "O", "O", "O", "O", "O", "O", "Nb", "Nb", "Nb", "Nb", "K", "K", "K", "K"], "cell": [[5.652, 0.0, 0.0], [0.0, 5.652, 0.0], [0.0, 0.0, 7.992]], "positions": [[1.2717, 1.5543, -0.199828], [4.0977, 1.2717, 0.199828], [1.5543, 4.3803, -0.199828], [4.3803, 4.0977, 0.199828], [0.28256, 0.0, 1.998], [2.54344, 2.826, 1.998], [1.2717, 1.5543, 4.195828], [4.0977, 1.2717, 3.796172], [1.5543, 4.3803, 4.195828], [4.3803, 4.0977, 3.796172], [-0.28256, 0.0, 5.994], [3.10856, 2.826, 5.994], [0.0, 0.0, 0.0], [2.826, 2.826, 0.0], [0.0, 0.0, 3.996], [2.826, 2.826, 3.996], [2.826, 0.0, 1.998], [0.0, 2.826, 1.998], [2.826, 0.0, 5.994], [0.0, 2.826, 5.994]]}, "structure_after_relaxing_A": {"symbols": ["O", "O", "O", "O", "O", "O", "O", "O", "O", "O", "O", "O", "Nb", "Nb", "Nb", "Nb", "K", "K", "K", "K"], "cell": [[5.652, 0.0, 0.0], [0.0, 5.652, 0.0], [0.0, 0.0, 7.992261]], "positions": [[1.413109, 1.412932, 7.992041], [4.239109, 1.413068, 0.00022], [1.412891, 4.238932, 7.992041], [4.238891, 4.239068, 0.00022], [-0.000508, -0.000347, 1.998065], [2.826508, 2.825653, 1.998065], [1.413109, 1.412932, 3.99635], [4.239109, 1.413068, 3.99591], [1.412891, 4.238932, 3.99635], [4.238891, 4.239068, 3.99591], [5.652508, 0.000347, 5.994196], [2.825492, 2.826347, 5.994196], [0.0, -0.0, 0.0], [2.826, 2.826, 0.0], [0.0, -0.0, 3.99613], [2.826, 2.826, 3.99613], [2.825328, -0.000307, 1.998065], [0.000672, 2.825693, 1.998065], [2.826672, 0.000307, 5.994196], [-0.000672, 2.826307, 5.994196]]}}, {"material": "SrTiO₃", "is_an_ordered_model_of_an_alloy": false, "strains_along_the_cell_vectors_in_the_plane_percent": [2.32, 2.32], "principal_strains_in_the_plane_percent": [2.32, 2.32], "strain_along_the_growth_percent": -1.43, "mean_bonds_A": {"Ti–O": 1.977}, "mean_B_O_B_angles_degrees": {"in the plane": 174.3, "across the plane": 171.2}, "electronic_permittivity_r2scan": 5.7, "share_of_exact_exchange": 0.175, "orbitals_of_the_edges_r2scan": {"valence": {"O 2p": 0.998}, "conduction": {"O 2p": 0.008, "Ti 3d": 0.992}}, "gap_eV": {"r²SCAN": 2.219, "HSE06": 3.301, "dielectric-dependent hybrid": 3.359, "that hybrid with spin–orbit coupling": 3.355}, "structure_before_relaxing_A": {"symbols": ["O", "O", "O", "O", "O", "O", "O", "O", "O", "O", "O", "O", "Ti", "Ti", "Ti", "Ti", "Sr", "Sr", "Sr", "Sr"], "cell": [[5.652, 0.0, 0.0], [0.0, 5.652, 0.0], [0.0, 0.0, 7.705364]], "positions": [[1.2717, 1.5543, -0.192637], [4.0977, 1.2717, 0.192637], [1.5543, 4.3803, -0.192637], [4.3803, 4.0977, 0.192637], [0.282596, 0.0, 1.926341], [2.543404, 2.826, 1.926341], [1.2717, 1.5543, 4.045319], [4.0977, 1.2717, 3.660045], [1.5543, 4.3803, 4.045319], [4.3803, 4.0977, 3.660045], [-0.282596, 0.0, 5.779023], [3.108596, 2.826, 5.779023], [0.0, 0.0, 0.0], [2.826, 2.826, 0.0], [0.0, 0.0, 3.852682], [2.826, 2.826, 3.852682], [2.826, 0.0, 1.926341], [0.0, 2.826, 1.926341], [2.826, 0.0, 5.779023], [0.0, 2.826, 5.779023]]}, "structure_after_relaxing_A": {"symbols": ["O", "O", "O", "O", "O", "O", "O", "O", "O", "O", "O", "O", "Ti", "Ti", "Ti", "Ti", "Sr", "Sr", "Sr", "Sr"], "cell": [[5.652, 0.0, 0.0], [0.0, 5.652, 0.0], [0.0, 0.0, 7.700438]], "positions": [[1.412905, 1.413114, 7.600608], [4.238905, 1.412886, 0.09983], [1.413095, 4.239114, 7.600608], [4.239095, 4.238886, 0.09983], [0.147853, 3.4e-05, 1.925109], [2.678147, 2.826034, 1.925109], [1.412905, 1.413114, 3.950049], [4.238905, 1.412886, 3.750389], [1.413095, 4.239114, 3.950049], [4.239095, 4.238886, 3.750389], [5.504147, -3.4e-05, 5.775328], [2.973853, 2.825966, 5.775328], [0.0, 0.0, 0.0], [2.826, 2.826, 0.0], [0.0, 0.0, 3.850219], [2.826, 2.826, 3.850219], [2.821493, -5e-05, 1.925109], [0.004507, 2.82595, 1.925109], [2.830507, 5e-05, 5.775328], [-0.004507, 2.82605, 5.775328]]}}], "superlattice": {"thicknesses_A": {"KNbO₃": 22.0, "SrTiO₃": 25.0}, "atoms_held": [1, 3, 6, 8, 11, 14, 17, 20, 23, 26, 29, 31, 34, 36, 39, 42, 45, 48, 51, 53, 56, 59, 63, 66, 70, 73, 76, 79, 82, 85, 89, 92, 95, 98, 102, 105, 108, 111, 115, 118], "structure_before_relaxing_A": {"symbols": ["O", "O", "O", "O", "O", "O", "O", "O", "O", "O", "O", "O", "O", "O", "O", "O", "O", "O", "O", "O", "O", "O", "O", "O", "O", "O", "O", "O", "O", "O", "O", "O", "O", "Nb", "Nb", "Nb", "Nb", "Nb", "Nb", "Nb", "Nb", "Nb", "Nb", "Nb", "K", "K", "K", "K", "K", "K", "K", "K", "K", "K", "K", "O", "O", "O", "O", "O", "O", "O", "O", "O", "O", "O", "O", "O", "O", "O", "O", "O", "O", "O", "O", "O", "O", "O", "O", "O", "O", "O", "O", "O", "O", "O", "O", "O", "O", "O", "O", "O", "O", "O", "Ti", "Ti", "Ti", "Ti", "Ti", "Ti", "Ti", "Ti", "Ti", "Ti", "Ti", "Ti", "Ti", "Sr", "Sr", "Sr", "Sr", "Sr", "Sr", "Sr", "Sr", "Sr", "Sr", "Sr", "Sr", "Sr"], "cell": [[5.652, 0.0, 0.0], [0.0, 5.652, 0.0], [0.0, 0.0, 47.005141]], "positions": [[1.413109, 1.412932, 47.004921], [1.413109, 1.412932, 7.992041], [1.413109, 1.412932, 15.984302], [4.239109, 1.413068, 7.992481], [4.239109, 1.413068, 15.984742], [1.412891, 4.238932, 47.004921], [1.412891, 4.238932, 7.992041], [1.412891, 4.238932, 15.984302], [4.238891, 4.239068, 7.992481], [4.238891, 4.239068, 15.984742], [5.651492, 5.651653, 1.998065], [5.651492, 5.651653, 9.990326], [5.651492, 5.651653, 17.982587], [2.826508, 2.825653, 1.998065], [2.826508, 2.825653, 9.990326], [2.826508, 2.825653, 17.982587], [1.413109, 1.412932, 3.99635], [1.413109, 1.412932, 11.988611], [1.413109, 1.412932, 19.980872], [4.239109, 1.413068, 3.99591], [4.239109, 1.413068, 11.988171], [4.239109, 1.413068, 19.980432], [1.412891, 4.238932, 3.99635], [1.412891, 4.238932, 11.988611], [1.412891, 4.238932, 19.980872], [4.238891, 4.239068, 3.99591], [4.238891, 4.239068, 11.988171], [4.238891, 4.239068, 19.980432], [0.000508, 0.000347, 5.994196], [0.000508, 0.000347, 13.986457], [2.825492, 2.826347, 5.994196], [2.825492, 2.826347, 13.986457], [2.825492, 2.826347, 21.978718], [-0.0, -0.0, 0.0], [-0.0, -0.0, 7.992261], [-0.0, -0.0, 15.984522], [2.826, 2.826, 7.992261], [2.826, 2.826, 15.984522], [-0.0, -0.0, 3.99613], [-0.0, -0.0, 11.988391], [-0.0, -0.0, 19.980652], [2.826, 2.826, 3.99613], [2.826, 2.826, 11.988391], [2.826, 2.826, 19.980652], [2.825328, 5.651693, 1.998065], [2.825328, 5.651693, 9.990326], [2.825328, 5.651693, 17.982587], [0.000672, 2.825693, 1.998065], [0.000672, 2.825693, 9.990326], [0.000672, 2.825693, 17.982587], [2.826672, 0.000307, 5.994196], [2.826672, 0.000307, 13.986457], [5.651328, 2.826307, 5.994196], [5.651328, 2.826307, 13.986457], [5.651328, 2.826307, 21.978718], [1.412905, 1.413114, 23.803997], [1.412905, 1.413114, 31.504435], [1.412905, 1.413114, 39.204873], [4.238905, 1.412886, 24.003657], [4.238905, 1.412886, 31.704095], [4.238905, 1.412886, 39.404533], [4.238905, 1.412886, 0.09983], [1.413095, 4.239114, 23.803997], [1.413095, 4.239114, 31.504435], [1.413095, 4.239114, 39.204873], [4.239095, 4.238886, 24.003657], [4.239095, 4.238886, 31.704095], [4.239095, 4.238886, 39.404533], [4.239095, 4.238886, 0.09983], [0.147853, 3.4e-05, 25.828936], [0.147853, 3.4e-05, 33.529374], [0.147853, 3.4e-05, 41.229812], [2.678147, 2.826034, 25.828936], [2.678147, 2.826034, 33.529374], [2.678147, 2.826034, 41.229812], [1.412905, 1.413114, 27.853876], [1.412905, 1.413114, 35.554314], [1.412905, 1.413114, 43.254752], [4.238905, 1.412886, 27.654216], [4.238905, 1.412886, 35.354654], [4.238905, 1.412886, 43.055092], [1.413095, 4.239114, 27.853876], [1.413095, 4.239114, 35.554314], [1.413095, 4.239114, 43.254752], [4.239095, 4.238886, 27.654216], [4.239095, 4.238886, 35.354654], [4.239095, 4.238886, 43.055092], [5.504147, 5.651966, 21.978717], [5.504147, 5.651966, 29.679155], [5.504147, 5.651966, 37.379593], [5.504147, 5.651966, 45.080031], [2.973853, 2.825966, 29.679155], [2.973853, 2.825966, 37.379593], [2.973853, 2.825966, 45.080031], [-0.0, -0.0, 23.903827], [-0.0, -0.0, 31.604265], [-0.0, -0.0, 39.304703], [2.826, 2.826, 23.903827], [2.826, 2.826, 31.604265], [2.826, 2.826, 39.304703], [2.826, 2.826, 0.0], [-0.0, -0.0, 27.754046], [-0.0, -0.0, 35.454484], [-0.0, -0.0, 43.154922], [2.826, 2.826, 27.754046], [2.826, 2.826, 35.454484], [2.826, 2.826, 43.154922], [2.821493, 5.65195, 25.828936], [2.821493, 5.65195, 33.529374], [2.821493, 5.65195, 41.229812], [0.004507, 2.82595, 25.828936], [0.004507, 2.82595, 33.529374], [0.004507, 2.82595, 41.229812], [2.830507, 5e-05, 21.978717], [2.830507, 5e-05, 29.679155], [2.830507, 5e-05, 37.379593], [2.830507, 5e-05, 45.080031], [5.647493, 2.82605, 29.679155], [5.647493, 2.82605, 37.379593], [5.647493, 2.82605, 45.080031]]}, "structure_after_relaxing_A": {"symbols": ["O", "O", "O", "O", "O", "O", "O", "O", "O", "O", "O", "O", "O", "O", "O", "O", "O", "O", "O", "O", "O", "O", "O", "O", "O", "O", "O", "O", "O", "O", "O", "O", "O", "Nb", "Nb", "Nb", "Nb", "Nb", "Nb", "Nb", "Nb", "Nb", "Nb", "Nb", "K", "K", "K", "K", "K", "K", "K", "K", "K", "K", "K", "O", "O", "O", "O", "O", "O", "O", "O", "O", "O", "O", "O", "O", "O", "O", "O", "O", "O", "O", "O", "O", "O", "O", "O", "O", "O", "O", "O", "O", "O", "O", "O", "O", "O", "O", "O", "O", "O", "O", "Ti", "Ti", "Ti", "Ti", "Ti", "Ti", "Ti", "Ti", "Ti", "Ti", "Ti", "Ti", "Ti", "Sr", "Sr", "Sr", "Sr", "Sr", "Sr", "Sr", "Sr", "Sr", "Sr", "Sr", "Sr", "Sr"], "cell": [[5.652, 0.0, 0.0], [0.0, 5.652, 0.0], [0.0, 0.0, 47.005141]], "positions": [[1.381124, 1.410084, 46.913147], [1.413109, 1.412932, 7.992041], [1.451341, 1.41197, 15.98171], [4.239109, 1.413068, 7.992481], [4.278947, 1.414442, 15.9868], [1.380906, 4.24178, 46.913147], [1.412891, 4.238932, 7.992041], [1.451123, 4.239894, 15.98171], [4.238891, 4.239068, 7.992481], [4.278729, 4.237694, 15.9868], [5.681117, 5.651653, 2.006647], [5.651492, 5.651653, 9.990326], [5.663151, 5.651653, 17.979932], [2.820772, 2.825653, 2.006769], [2.826508, 2.825653, 9.990326], [2.820709, 2.825653, 17.97788], [1.449187, 1.409756, 4.004907], [1.413109, 1.412932, 11.988611], [1.40619, 1.396419, 20.016489], [4.282366, 1.409295, 3.995637], [4.239109, 1.413068, 11.988171], [4.191778, 1.389612, 19.981567], [1.448969, 4.242108, 4.004907], [1.412891, 4.238932, 11.988611], [1.405972, 4.255445, 20.016489], [4.282148, 4.242841, 3.995637], [4.238891, 4.239068, 11.988171], [4.19156, 4.262524, 19.981567], [0.01267, 0.000347, 5.997656], [0.000508, 0.000347, 13.986457], [2.842321, 2.826347, 6.001788], [2.825492, 2.826347, 13.986457], [2.844753, 2.826347, 21.929609], [0.083829, 0.0, 0.066308], [0.0, 0.0, 7.992261], [-0.112826, 0.0, 15.98334], [2.826, 2.826, 7.992261], [2.711576, 2.826, 15.984132], [-0.113422, 0.0, 4.033871], [0.0, 0.0, 11.988391], [0.109332, 0.0, 19.985973], [2.707127, 2.826, 3.967258], [2.826, 2.826, 11.988391], [2.937248, 2.826, 19.986612], [2.829103, 5.651693, 1.994844], [2.825328, 5.651693, 9.990326], [2.8256, 5.651693, 17.966899], [-0.003769, 2.825693, 1.992609], [0.000672, 2.825693, 9.990326], [0.001307, 2.825693, 17.981863], [2.800623, 0.000307, 6.008033], [2.826672, 0.000307, 13.986457], [5.628954, 2.826307, 6.007551], [5.651328, 2.826307, 13.986457], [5.712209, 2.826307, 22.015821], [1.414601, 1.366484, 23.876209], [1.412905, 1.413114, 31.504435], [1.449408, 1.42708, 39.212976], [4.185094, 1.414256, 23.981761], [4.238905, 1.412886, 31.704095], [4.276073, 1.395393, 39.398593], [4.203096, 1.421884, -0.017197], [1.414791, 4.285744, 23.876209], [1.413095, 4.239114, 31.504435], [1.449598, 4.225148, 39.212976], [4.185284, 4.237516, 23.981761], [4.239095, 4.238886, 31.704095], [4.276263, 4.256379, 39.398593], [4.203286, 4.229888, -0.017197], [0.106101, 3.4e-05, 25.831761], [0.147853, 3.4e-05, 33.529374], [0.168333, 3.4e-05, 41.228809], [2.715843, 2.826034, 25.832038], [2.678147, 2.826034, 33.529374], [2.756032, 2.826034, 41.229199], [1.4556, 1.426355, 27.846373], [1.412905, 1.413114, 35.554314], [1.444186, 1.425768, 43.227678], [4.281438, 1.402418, 27.672978], [4.238905, 1.412886, 35.354654], [4.273511, 1.396171, 43.07867], [1.45579, 4.225873, 27.846373], [1.413095, 4.239114, 35.554314], [1.444376, 4.22646, 43.227678], [4.281628, 4.249354, 27.672978], [4.239095, 4.238886, 35.354654], [4.273701, 4.255601, 43.07867], [5.559289, 5.651966, 21.924767], [5.537438, 5.651966, 29.684119], [5.504147, 5.651966, 37.379593], [5.558981, 5.651966, 45.069252], [2.990113, 2.825966, 29.683401], [2.973853, 2.825966, 37.379593], [2.917469, 2.825966, 45.087293], [0.162006, 0.0, 23.9163], [0.0, 0.0, 31.604265], [-0.1259, 0.0, 39.308221], [2.958836, 2.826, 23.930266], [2.826, 2.826, 31.604265], [2.703042, 2.826, 39.303544], [2.950994, 2.826, 0.050107], [-0.113172, 0.0, 27.751482], [0.0, 0.0, 35.454484], [-0.117008, 0.0, 43.126284], [2.720664, 2.826, 27.767933], [2.826, 2.826, 35.454484], [2.697817, 2.826, 43.17698], [2.833737, 5.65195, 25.841455], [2.821493, 5.65195, 33.529374], [2.736803, 5.65195, 41.227834], [0.02148, 2.82595, 25.799834], [0.004507, 2.82595, 33.529374], [-0.092914, 2.82595, 41.230183], [2.939047, 5e-05, 22.076], [2.791085, 5e-05, 29.694], [2.830507, 5e-05, 37.379593], [2.831176, 5e-05, 45.0775], [5.610758, 2.82605, 29.682861], [5.647493, 2.82605, 37.379593], [5.629794, 2.82605, 45.069098]]}}, "run_times": ["r²SCAN relaxation of a strained layer in the DFT code, 4 runs (20 atoms): 16 to 40 s each on 16 vCPUs (AMD EPYC, Intel Xeon).", "r²SCAN bands and permittivity of a strained layer in the DFT code, 2 runs (20 atoms): 78 to 81 s each on 16 vCPUs (Intel Xeon).", "r²SCAN, HSE06, dielectric-dependent hybrid and spin–orbit levels of a strained layer in the DFT code, 2 runs (20 atoms): 92 to 154 s each on 16 vCPUs (AMD EPYC).", "r²SCAN relaxation of the superlattice (120 atoms): 232 s on 16 vCPUs (AMD EPYC)."]}